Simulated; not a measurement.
{"formula": "Ca2PtSnO6", "space_group": "P2_1/c", "property": "point defect", "of": {"defect": "Li on Ca's site"}, "method": {"name": "HSE06 supercell at one k-point, with the atoms held where r²SCAN left them after a search in PBEsol, and corrected for its size", "program": "VASP 6.6.1, with our DFT code for the band gap and the permittivities, and pydefect 0.10.1 for the correction", "known_error": "Only two deep acceptors' levels were checked, which were 0.06 and 0.13 eV deeper than measured; it binds localised holes less deeply than our study in r²SCAN, by up to 2 eV in the widest gaps."}, "notes": ["Charges from +1 to −1 were calculated, in a supercell of 80 atoms whose images lie 10.9 Å apart. There, at one mean-value k-point, away from Γ, VASP relaxed eight defect structures with PBEsol, and then, with r²SCAN, the best at each charge that the defect held. A relaxation stops, often at its first step in the second functional, once it is predicted to gain under 4 meV more in the first or 8 meV in the second, and that gain is counted. One that runs out of steps may have up to 50 meV left. The size correction (after Kumagai and Oba) uses a static permittivity of 12.8 to 15.7 by axis.", "Only the nearest neighbours are listed, so longer bonds may be left out.", "In such a compound of Pt, HSE06's gap may be too wide as well as too narrow, and the levels' depths err with it.", "The remaining notes are on the crystal's structure and ground state.", "In our tests on compounds of Rh, Ir, Pd, Pt or Au with oxygen or a halogen, the gap in r²SCAN was typically 30 to 50% narrower than HSE06's, which may itself be too wide."], "values": {"host_band_gap_eV": 2.76, "stable_charges": [0, -1], "further_charges_may_be_stable": true, "transition_levels": [{"charges": "0/-1", "above_valence_band_eV": 0.33, "below_conduction_band_eV": 2.42}]}, "structure": {"cell": {"a": 5.456, "b": 5.64, "c": 9.451, "beta": 124.56}, "sites": [["Ca", "4e", 0.2319, 0.0589, 0.7487], ["Pt", "2a", 0, 0, 0], ["Sn", "2d", 0.5, 0, 0.5], ["O", "4e", 0.1398, 0.2014, 0.4462], ["O", "4e", 0.245, 0.6999, 0.4441], ["O", "4e", 0.3537, 0.0382, 0.2471]], "relaxed_in": "r²SCAN", "starting_structure": "a calculated one from the Alexandria database"}, "ground_state": {"method": "r²SCAN", "program": "our DFT code", "energy_above_hull_meV_per_atom": 37, "magnetic_order": "none"}, "notes_on_the_results": {"notes": ["VASP then ran HSE06 on two of the defect's structures and on the perfect cell, with the atoms held. Those are the states that were stable in r²SCAN or might become so, and the hybrid hasn't tested any other charge. The valence-band top is the perfect cell's highest level, moved by r²SCAN's step from its k-point to the true top, and the gap of 2.8 eV is HSE06's by our DFT code. These values leave out spin–orbit coupling, which narrows the ground state's gap by 0.09 eV.", "As the Fermi level rises through the gap, the defect's charge goes from 0 to −1. (0/−1) lies 0.33 eV above the valence-band top and 2.42 eV below the conduction-band bottom. No positive state was found to be stable in the gap (but no starting structure put a second hole into the first one's distortion).", "Counting from the valence-band top, the study from r²SCAN's energies, in the same gap, has (0/−1) at 0.45 eV. That study's energy at a charge of 0 isn't plain r²SCAN's, whose self-interaction tends to spread a carrier. The trapped hole's energy is taken from its orbital, as calculated in the same structure without that carrier.", "At a charge of −1, it has 5 O at 2.00 to 2.94 Å, where Ca had 8 O at 2.30 to 2.79 Å (of which 3 O are now 2.96 to 3.12 Å away), and lies 0.4 Å off the site. At a charge of 0, with one unpaired electron and 55% of the atoms' spin on one Pt and one O, it has 4 O at 2.00 to 2.97 Å, where Ca had 8 O at 2.30 to 2.79 Å (of which 4 O are now 2.74 to 3.14 Å away), and lies 0.5 Å off the site.", "With self-interaction taken out, the study in r²SCAN traps a hole 0.45 eV from the valence-band top, at a charge of 0. Methods can differ by half an eV or more on such a carrier, even on one structure."]}, "run_times": {"this_property": ["Our DFT code, r²SCAN single point (20 atoms, 36 k-points): 11 s on 4 vCPUs (AMD EPYC).", "Our DFT code, HSE06 single point with band energies (20 atoms, 40 k-points, bands at 2 k-points): 87 s on 16 vCPUs (AMD EPYC).", "Our DFT code, r²SCAN single point with band energies (20 atoms, 72 k-points, bands at 4 k-points): 14 s on 4 vCPUs (AMD EPYC).", "Our DFT code, r²SCAN DFPT Γ-point phonons, permittivity and Born charges with their ground state (20 atoms, 72 k-points, further k-points of its own for the field's response): 91 s on 16 vCPUs (AMD EPYC).", "pydefect, finite-size charge corrections, 17 runs: 2 to 4 s each on 4 vCPUs (AMD EPYC), summing to 41 s.", "Its runs, timed or not, include those on the perfect crystal, and the semilocal search for the defect's structures."]}}